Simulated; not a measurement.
{"formula": "ZnCr2Se4", "space_group": "Fd-3m", "property": "formation and cohesive energy", "units": {"formation energy": "eV per atom", "cohesive energy": "eV per atom"}, "notes": ["These energies are for 0 K, without zero-point motion, and without spin–orbit coupling unless their method names it.", "The starting structure is a calculated one from the Materials Project, with 14 atoms in the primitive cell.", "The ground states with a U are in PBE+U (U = 2.8 eV on Cr).", "Each ground state has the lowest of a few collinear magnetic orders, which needn't be the real crystal's.", "A method without structure_from relaxed the crystal itself. Its time sums all of its runs on this crystal, with any search of magnetic orders. A method with structure_from starts from that ground state, whose runs its time leaves out, and so does one with relaxed_again_from, which then relaxes the crystal by its own method. Runs on elements and free atoms, which many crystals share, are mostly left out too. Machines differ, so like runs' times can differ severalfold. K-points are counted before symmetry."], "notes_on_several_methods": [{"methods": ["AM05", "optB86b-vdW", "rev-vdW-DF2", "rVV10", "vdW-DF-cx", "vdW-DF3-opt2"], "note": "The ground state's runs didn't search the filling of the open d or f shell, so a state of lower energy, perhaps with a gap, may have been missed."}], "caution": "Some of these results are doubtful; see the notes after them.", "calculated": {"the local density approximation": [{"method": "LDA", "program": "our DFT code", "notes": ["Its PAW files were made for PBE, and in tests two programs' LDA formation energies typically differed by 0.01 eV per atom, and by 0.02 in oxides."], "values": {"formation energy": -0.467}, "magnetic_order": "antiferromagnetic", "vCPU_hours": 1.3, "longest_run": "Our DFT code, LDA single point with band energies (28 atoms, 216 k-points, bands at 46 k-points, spin-polarised): 99 s on 16 vCPUs (AMD EPYC)"}], "GGAs": [{"method": "AM05", "program": "VASP 6.6.1", "values": {"formation energy": -0.5}, "magnetic_order": "ferromagnetic, undecided"}, {"method": "BLYP", "program": "our DFT code", "values": {"formation energy": -0.624}, "magnetic_order": "ferromagnetic", "vCPU_hours": 0.49, "longest_run": "Our DFT code, BLYP single point (28 atoms, 64 k-points, spin-polarised): 33 s on 16 vCPUs (AMD EPYC)"}, {"method": "PBE", "program": "VASP 6.6.1", "values": {"formation energy": -0.59}, "magnetic_order": "ferromagnetic"}, {"method": "PBE", "program": "our DFT code", "values": {"formation energy": -0.592}, "magnetic_order": "ferromagnetic", "vCPU_hours": 0.41, "longest_run": "Our DFT code, PBE single point (28 atoms, 32 k-points, spin-polarised, light settings): 29 s on 4 vCPUs (Intel Xeon)"}, {"method": "PBEsol", "program": "our DFT code", "values": {"formation energy": -0.539}, "magnetic_order": "antiferromagnetic", "vCPU_hours": 1.3, "longest_run": "Our DFT code, PBEsol single point with band energies (28 atoms, 216 k-points, bands at 47 k-points, spin-polarised): 79 s on 16 vCPUs (Intel Xeon)"}, {"method": "PBEsol", "program": "VASP 6.6.1", "values": {"formation energy": -0.538}, "magnetic_order": "antiferromagnetic"}, {"method": "revPBE", "program": "our DFT code", "values": {"formation energy": -0.574}, "magnetic_order": "ferromagnetic", "vCPU_hours": 0.39, "longest_run": "Our DFT code, revPBE relaxation (28 atoms, 32 k-points, spin-polarised, 4 steps): 27 s on 16 vCPUs (Intel Xeon)"}, {"method": "RPBE", "program": "our DFT code", "values": {"formation energy": -0.571}, "magnetic_order": "ferromagnetic", "vCPU_hours": 0.34, "longest_run": "Our DFT code, RPBE single point with band energies (14 atoms, 128 k-points, bands at 33 k-points, spin-polarised): 25 s on 4 vCPUs (Intel Xeon)"}], "GGAs with dispersion forces": [{"method": "BEEF-vdW", "program": "VASP 6.6.1", "values": {"formation energy": -0.623}, "magnetic_order": "ferromagnetic"}, {"method": "optB86b-vdW", "program": "VASP 6.6.1", "values": {"formation energy": -0.57}, "magnetic_order": "ferromagnetic, undecided"}, {"method": "optB88-vdW", "program": "VASP 6.6.1", "values": {"formation energy": -0.612}, "magnetic_order": "ferromagnetic"}, {"method": "rev-vdW-DF2", "program": "VASP 6.6.1", "values": {"formation energy": -0.568}, "magnetic_order": "ferromagnetic, undecided"}, {"method": "rVV10", "program": "VASP 6.6.1", "values": {"formation energy": -0.54}, "magnetic_order": "ferromagnetic, undecided"}, {"method": "vdW-DF-cx", "program": "VASP 6.6.1", "values": {"formation energy": -0.551}, "magnetic_order": "ferromagnetic, undecided"}, {"method": "vdW-DF2", "program": "VASP 6.6.1", "values": {"formation energy": -0.628}, "magnetic_order": "ferromagnetic"}, {"method": "vdW-DF3-opt2", "program": "VASP 6.6.1", "values": {"formation energy": -0.561}, "magnetic_order": "ferromagnetic, undecided"}], "meta-GGAs": [{"method": "LAK", "program": "VASP 6.6.1", "values": {"formation energy": -0.862}, "magnetic_order": "ferromagnetic"}, {"method": "MS2", "program": "VASP 6.6.1", "values": {"formation energy": -0.769}, "magnetic_order": "ferromagnetic, undecided"}, {"method": "OFR2", "program": "VASP 6.6.1", "notes": ["In our tests this functional took one or more elements, which it isn't run on, to energies that seem too low by over 0.1 eV per atom. A compound could do the same."], "values": {"formation energy": -0.717}, "magnetic_order": "ferromagnetic, undecided"}, {"method": "revTPSS", "program": "VASP 6.6.1", "notes": ["In our tests this functional took one or more elements, which it isn't run on, to energies that seem too low by over 0.1 eV per atom. A compound could do the same."], "values": {"formation energy": -0.605}, "magnetic_order": "ferromagnetic, undecided"}, {"method": "r²SCAN", "program": "our DFT code", "values": {"formation energy": -0.869, "cohesive energy": 3.52}, "magnetic_order": "ferromagnetic", "vCPU_hours": 0.46, "longest_run": "Our DFT code, r²SCAN single point (28 atoms, 32 k-points, spin-polarised, light settings): 33 s on 4 vCPUs (AMD EPYC)"}, {"method": "r²SCAN", "program": "VASP 6.6.1", "values": {"formation energy": -0.873, "cohesive energy": 3.52}, "magnetic_order": "ferromagnetic"}, {"method": "r²SCAN", "program": "ABINIT 10.8.3", "values": {"formation energy": -0.873}, "magnetic_order": "ferromagnetic"}, {"method": "r²SCAN+D3", "program": "our DFT code", "caution": "Some of these results are doubtful; see the notes after them.", "values": {"formation energy": -0.895}, "magnetic_order": "ferromagnetic", "vCPU_hours": 0.59, "longest_run": "Our DFT code, r²SCAN+D3 single point (28 atoms, 32 k-points, spin-polarised, light settings): 43 s on 4 vCPUs (Intel Xeon)"}, {"method": "r²SCAN+D4", "program": "our DFT code", "values": {"formation energy": -0.889}, "magnetic_order": "ferromagnetic", "vCPU_hours": 0.52, "longest_run": "Our DFT code, r²SCAN+D4 single point (14 atoms, 128 k-points, spin-polarised): 22 s on 4 vCPUs (Intel Xeon)"}, {"method": "r²SCAN+rVV10", "program": "our DFT code", "values": {"formation energy": -0.863, "cohesive energy": 3.72}, "magnetic_order": "ferromagnetic", "vCPU_hours": 0.61, "longest_run": "Our DFT code, r²SCAN+rVV10 single point (28 atoms, 64 k-points, spin-polarised): 31 s on 16 vCPUs (Intel Xeon)"}, {"method": "SCAN", "program": "VASP 6.6.1", "values": {"formation energy": -0.836}, "magnetic_order": "ferromagnetic"}], "functionals with a Hubbard U": [{"method": "PBE+U", "program": "our DFT code", "is_fitted_to_such_measurements": true, "notes": ["The reference energies of O₂, F₂, Cl₂ and each metal with a U, and most values of U, were fitted to measured formation enthalpies, which may have included this crystal's."], "values": {"formation energy": -0.655}, "magnetic_order": "ferromagnetic", "vCPU_hours": 0.45, "longest_run": "Our DFT code, PBE+U single point with band energies (14 atoms, 128 k-points, bands at 32 k-points, spin-polarised): 29 s on 4 vCPUs (Intel Xeon)"}], "hybrid functionals": [{"method": "B3LYP", "program": "our DFT code", "values": {"formation energy": -0.896}, "magnetic_order": "ferromagnetic", "vCPU_hours": 11, "longest_run": "Our DFT code, B3LYP single point (28 atoms, 16 k-points, spin-polarised): 7.8 min on 32 vCPUs (Intel Xeon)"}, {"method": "HSE06", "program": "our DFT code", "values": {"formation energy": -0.898}, "magnetic_order": "ferromagnetic", "vCPU_hours": 7.6, "longest_run": "Our DFT code, HSE06 single point (28 atoms, 16 k-points, spin-polarised): 4.8 min on 32 vCPUs (Intel Xeon)"}, {"method": "HSE06+D3", "program": "our DFT code", "caution": "Some of these results are doubtful; see the notes after them.", "values": {"formation energy": -0.985}, "magnetic_order": "ferromagnetic", "vCPU_hours": 8.5, "longest_run": "Our DFT code, HSE06+D3 single point (28 atoms, 16 k-points, spin-polarised): 5.0 min on 32 vCPUs (Intel Xeon)"}, {"method": "HSEsol", "program": "our DFT code", "values": {"formation energy": -0.908}, "magnetic_order": "ferromagnetic", "vCPU_hours": 15, "longest_run": "Our DFT code, HSEsol relaxation (14 atoms, 32 k-points, spin-polarised, 4 steps): 11 min on 16 vCPUs (Intel Xeon)"}, {"method": "PBE0", "program": "our DFT code", "values": {"formation energy": -0.903}, "magnetic_order": "ferromagnetic", "vCPU_hours": 6.5, "longest_run": "Our DFT code, PBE0 single point (28 atoms, 16 k-points, spin-polarised): 3.8 min on 32 vCPUs (AMD EPYC)"}, {"method": "r²SCAN0", "program": "our DFT code", "values": {"formation energy": -1.022}, "magnetic_order": "ferromagnetic", "vCPU_hours": 7.3, "longest_run": "Our DFT code, r²SCAN0 single point (28 atoms, 16 k-points, spin-polarised): 5.3 min on 32 vCPUs (AMD EPYC)"}, {"method": "r²SCANh", "program": "our DFT code", "values": {"formation energy": -0.944}, "magnetic_order": "ferromagnetic", "vCPU_hours": 5.9, "longest_run": "Our DFT code, r²SCANh single point (28 atoms, 16 k-points, spin-polarised): 4.7 min on 32 vCPUs (Intel Xeon)"}]}, "notes_on_the_results": {"notes_on_several_methods": [{"methods": ["PBE+D3", "revPBE+D3", "r²SCAN+D3", "HSE06+D3"], "note": "D3's coefficients change steeply with this crystal's size, which may have given it a false cell, energy, modulus or magnetic order."}]}}